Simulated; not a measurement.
{"formula": "NaVS2", "space_group": "R3m", "property": "phonon spectrum", "method": {"name": "harmonic phonons by finite displacements in r²SCAN", "program": "The DFT code for the forces and phonopy 4.13 for the interpolation, with our own scripts for the force constants and sums", "known_error": "In our tests on crystals that r²SCAN makes magnetic metals, the highest optical frequency at Γ, without any longitudinal shift, was typically 4% from the measured one and at worst 19% (12 crystals), but it gave a stable ferromagnet (hcp Co) a large imaginary mode in two programs."}, "notes": ["The force constants are from frozen waves at 6 distinct wavevectors, on a superlattice that is at least 7 Å across.", "In its magnetic state the force constants repeat in a cell 2 times the primitive one, in which modes are counted.", "The electrons are smeared by 0.15 eV, which weakens any anomaly that comes from the Fermi surface.", "The modes are counted in a larger cell than the crystal's primitive one, and each wave holds several of the crystal's own. So Γ, the zone's boundary and a wave that doubles the cell are here the larger cell's, and no frequency counts as the crystal's value at one of those.", "On a superlattice under 10 Å across the displacements may be off by 5% or more, since it has few of the long waves on which they rest.", "The sums over the modes are given whether or not the crystal survives to each temperature, and leave out anharmonicity, thermal expansion, the electrons' part and the spins' part.", "The k-points can move a metal's low modes far: in our tests a denser mesh raised one by half in one metal, and made a large imaginary one real in another.", "An instability that the Fermi surface causes between the calculated wavevectors could be missed, as could a weak one to a uniform strain.", "The Debye temperature is that of a Debye spectrum with the same mean frequency, and can lie far from the usual one, which rests on the sound waves.", "Wavevectors q are in the reciprocal axes of the conventional cell.", "The remaining notes are on the crystal's structure and ground state.", "A real form can lie above another if it is made at high pressure or temperature. DFT can also misrank two forms, as r²SCAN puts rutile above anatase, and hcp Co above bcc.", "r²SCAN can choose the wrong magnetic order, or give one to a crystal that really has none."], "caution": "Some of these results are doubtful; see the notes after them.", "structure": {"cell": {"a": 3.543, "c": 20.115}, "sites": [["Na", "3a", 0, 0, 0], ["V", "3a", 0, 0, 0.1681], ["S", "3a", 0, 0, 0.5693], ["S", "3a", 0, 0, 0.7665]], "relaxed_in": "r²SCAN", "starting_structure": "a calculated one from the Materials Project"}, "values": {"has_imaginary_modes": false, "highest_frequency_cm-1": 382, "dispersion_in_the_larger_cell_cm-1": {"(ζ, 0, 0)": {"ζ = 0": [0, 0, 0, 127, 134, 134, 141, 145, 161, 176, 209, 218, 226, 226, 231, 234, 244, 248, 253, 286, 306, 324, 339, 364], "ζ = 3/8*": [54, 59, 87, 110, 126, 129, 139, 149, 153, 175, 201, 202, 227, 230, 239, 245, 254, 256, 264, 279, 306, 316, 341, 362], "ζ = 3/4*": [83, 85, 102, 105, 124, 124, 139, 143, 161, 169, 189, 196, 227, 235, 243, 256, 257, 261, 274, 278, 301, 314, 337, 352], "ζ = 9/8*": [59, 71, 97, 115, 125, 128, 137, 143, 152, 191, 192, 200, 229, 232, 245, 248, 249, 253, 267, 274, 301, 312, 335, 366], "ζ = 3/2": [49, 49, 113, 114, 116, 118, 137, 160, 176, 187, 192, 194, 223, 228, 233, 242, 249, 252, 257, 280, 311, 314, 324, 382]}, "(ζ, ζ, 0)": {"ζ = 0": [0, 0, 0, 127, 134, 134, 141, 145, 161, 176, 209, 218, 226, 226, 231, 234, 244, 248, 253, 286, 306, 324, 339, 364], "ζ = 1/6*": [95, 100, 108, 111, 136, 139, 145, 151, 167, 170, 176, 184, 227, 235, 241, 252, 267, 269, 278, 281, 307, 313, 328, 335], "ζ = 1/4*": [75, 91, 125, 136, 139, 143, 152, 156, 162, 171, 193, 197, 214, 230, 248, 258, 263, 272, 278, 280, 300, 313, 316, 327], "ζ = 1/3*": [90, 102, 115, 135, 144, 153, 158, 165, 169, 175, 184, 195, 230, 232, 246, 251, 270, 277, 280, 282, 291, 304, 306, 319], "ζ = 1/2": [107, 115, 124, 134, 136, 151, 153, 154, 170, 182, 191, 204, 215, 218, 241, 258, 265, 266, 292, 294, 303, 305, 307, 324]}, "(0, 0, ζ)": {"ζ = 0": [0, 0, 0, 127, 134, 134, 141, 145, 161, 176, 209, 218, 226, 226, 231, 234, 244, 248, 253, 286, 306, 324, 339, 364], "ζ = 3/8*": [17, 17, 39, 124, 131, 132, 144, 146, 163, 177, 208, 215, 227, 228, 230, 236, 246, 248, 253, 285, 307, 321, 337, 368], "ζ = 3/4*": [32, 32, 75, 118, 125, 126, 140, 153, 169, 178, 204, 209, 227, 228, 230, 239, 249, 249, 252, 284, 308, 317, 332, 375], "ζ = 9/8*": [44, 44, 103, 114, 119, 120, 138, 158, 175, 181, 197, 201, 224, 228, 232, 242, 249, 252, 254, 282, 309, 314, 327, 380], "ζ = 3/2": [49, 49, 113, 114, 116, 118, 137, 160, 176, 187, 192, 194, 223, 228, 233, 242, 249, 252, 257, 280, 311, 314, 324, 382]}}, "density_of_states": {"bin_width_cm-1": 20, "percent_of_modes": [0, 0, 1, 2, 3, 6, 11, 11, 7, 8, 3, 8, 10, 10, 8, 8, 3, 1, 1, 0]}, "mean_frequency_cm-1": 209, "mean_frequency_by_element_cm-1": {"Na": 164, "V": 190, "S": 242}, "debye_temperature_of_the_mean_frequency_K": 402, "widest_gap_cm-1": 0, "zero_point_energy_meV_per_atom": 39.0, "vibrational_free_energy_meV_per_atom": {"50 K": 39, "100 K": 37, "200 K": 23, "298 K": -1, "600 K": -117, "1000 K": -329}, "vibrational_entropy_J_per_K_mol_atoms": {"50 K": 1.6, "100 K": 7.3, "200 K": 19.1, "298 K": 27.7, "600 K": 44.3, "1000 K": 56.9}, "isochoric_heat_capacity_J_per_K_mol_atoms": {"50 K": 4.2, "100 K": 12.8, "200 K": 20.4, "298 K": 22.7, "600 K": 24.4, "1000 K": 24.7}, "isochoric_specific_heat_at_298_K_J_per_g_K": 0.659, "mean_on_site_force_constant_N_per_m": {"Na": 39, "V": 129, "S": 119}, "rms_displacement_along_one_axis_at_298_K_Å": {"Na": 0.123, "V": 0.091, "S": 0.088}, "rms_displacement_along_one_axis_at_0_K_Å": {"Na": 0.069, "V": 0.047, "S": 0.051}, "rms_displacement_by_axis_at_298_K_Å": {"Na": {"c": 0.114, "perpendicular to c": 0.128}, "V": {"c": 0.087, "perpendicular to c": 0.093}, "S": {"c": 0.086, "perpendicular to c": 0.089}}}, "ground_state": {"method": "r²SCAN", "program": "dft", "energy_above_hull_meV_per_atom": 20, "magnetic_order": "antiferromagnetic", "kind_of_order_is_decided_in_this_method": false}, "notes_on_the_results": {"notes": ["At Γ the optical modes are at 127, 134, 134, 141, 145, 161, 176, 209, 218, 226, 226, 231, 234, 244, 248, 253, 286, 306, 324, 339 and 364 cm⁻¹.", "On the zone's boundary, where a wave doubles the cell, the lowest mode at each point is 49 cm⁻¹ at q = (0, 0, 3/2), 87 cm⁻¹ at q = (1/4, 0, 1/4), 93 cm⁻¹ at q = (0, 1/4, 5/4), 107 cm⁻¹ at q = (1/2, 0, 1/2) and 112 cm⁻¹ at q = (1/4, 1/4, 3/4). The softest has 52% of its kinetic energy on S and 48% on V, and moves the atoms mostly perpendicular to c.", "The spectrum has no gap wider than 6 cm⁻¹.", "It's calculated as a metal, without LO–TO splitting, so if the real crystal has a gap, the top of each band of modes may be too low.", "The forces are those of its calculated antiferromagnetic order at 0 K.", "The dispersion's lines are in the reciprocal axes of the conventional cell, and run from Γ up to the wave that doubles the cell in which modes are counted, so each point also has the modes that are folded onto it. A point with * is interpolated, which is least sure for the lowest branches, and can make a real mode imaginary. On a superlattice under 10 Å across, a low mode with * can be off by half or more, as one was in our test of HfVGe. The moments make some equivalent directions unlike. Each line is only one of those, and its indices don't say which.", "The remaining notes are on the crystal's structure and ground state.", "The crystal lies 20 meV per atom above another structure of this formula, one from the Materials Project in space group R-3m.", "The magnetic order is undecided, since the lowest states are too close to rank with confidence.", "In its magnetic order, a distortion strains the crystal by up to 1.0% and shifts atoms by up to 0.03 Å, which is averaged out in the structure that is given.", "Calculated moments can open a gap as narrow as this crystal's in one that is really a metal, as r²SCAN's do in TaSe₂, though a real gap may also be wider."]}, "run_times": {"this_property": ["r²SCAN single point, 131 runs (spin-polarised): from 37 s (16 atoms, 320 k-points) to 8.0 min (32 atoms, 160 k-points) on 16 vCPUs, summing to 4.8 h.", "phonopy, phonon spectrum and thermal properties from given force constants (8 atoms): 1 s on 4 vCPUs (Intel Xeon).", "phonopy, phonon density of states from given force constants (8 atoms): 1 s on 4 vCPUs (Intel Xeon).", "phonopy, phonon dispersion from given force constants (8 atoms): 1 s on 4 vCPUs (Intel Xeon).", "Together these used 77 vCPU-hours."]}}